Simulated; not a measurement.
{"formula": "CsAgHgSe2", "space_group": "Cmme", "property": "electric field gradients and quadrupole couplings", "method": {"name": "r²SCAN+rVV10", "program": "dft", "known_error": "These runs use's own PAW data, which differ from the ground state's."}, "notes": ["The gradients are for atoms at rest. Vzz is the tensor's principal value of largest size. A coupling is the size of eQVzz/h, for the isotope's tabulated quadrupole moment Q (Stone, IAEA, INDC(NDS)-0833, 2021).", "Spin–orbit coupling is left out, which can move the gradients at and beside Hg. In our tests it moved some heavy elements' by next to nothing, and Bi's in Bi₂Se₃ by over half.", "We haven't compared a gradient at Hg with measurement, so the known error doesn't cover it.", "The remaining notes are on the crystal's structure and ground state.", "r²SCAN+rVV10 puts Cu's and Ag's filled d levels too high, so such a compound's gap is typically 0.6 to 1.1 eV too narrow, and can close."], "caution": "Some of these results are doubtful; see the notes after them.", "values": {"sites": {"Cs": {"Vzz_1e21_V_per_m2": 0.27, "asymmetry": 0.55, "isotope": "133Cs", "quadrupole_coupling_size_MHz": 0.023, "highest_NQR_line_MHz": 0.005}, "Ag": {"Vzz_1e21_V_per_m2": -21.6, "asymmetry": 0.26}, "Hg": {"Vzz_1e21_V_per_m2": -6.12, "asymmetry": 0.86, "Vzz_axis": "along b", "isotope": "201Hg", "quadrupole_coupling_size_MHz": 57.3, "highest_NQR_line_MHz": 32.0}, "Se": {"Vzz_1e21_V_per_m2": 8.93, "asymmetry": 0.25}}}, "structure": {"cell": {"a": 6.509, "b": 14.377, "c": 6.498}, "sites": [["Cs", "4g", 0, 0.25, 0.2388], ["Ag", "4c", 0, 0, 0], ["Hg", "4b", 0.25, 0, 0.5], ["Se", "8m", 0, 0.1159, 0.7194]], "relaxed_in": "r²SCAN+rVV10", "starting_structure": "a calculated one from the Alexandria database"}, "ground_state": {"method": "r²SCAN+rVV10", "program": "dft", "energy_above_hull_meV_per_atom": 33, "magnetic_order": "none"}, "notes_on_the_results": {"notes": ["Where the asymmetry is near 1, Vzz's sign and axis say little."]}, "run_times": {"this_property": ["r²SCAN+rVV10 single point with electric field gradients (10 atoms, 128 k-points): 17 s on 4 vCPUs (Intel Xeon)."]}}